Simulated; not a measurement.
{"series": "Guests put into the same voids of amorphous Ru₅₀Zr₅₀, in which only the guest changes", "guest": "Ag", "host": "amorphous Ru₅₀Zr₅₀", "what": "One extra Ag atom, put in turn into each cell's roomiest void and the roomiest that lies 4.5 Å or more from that, and the lowest way that was found out of the place in which it comes to rest. That can be the site of a host atom, which it has pushed away. These are single hops, often uphill or with neighbours moving too, and not a path across the film.", "method": "Plane-wave PAW DFT in our DFT code, in neutral cells at the host's own lattice, with a Gaussian smearing of 0.1 eV and no vibrational terms. r²SCAN relaxed the atoms to about 0.025 eV/Å, and ran climbing-image elastic bands to 0.06, at the one k-point (¼, ¼, ¼) and without the program's default test that a top has only one unstable direction. Its energies are single points with a search for lower electronic states, on a shifted 2×2×2 mesh, with a smooth cutoff centred on 510 eV, and are extrapolated to no smearing. PBEsol and RPBE have the same structures, scaled to the host's volume in that functional, with no relaxation or search of their own, so a very low barrier can come out negative. They start from r²SCAN's state, or for a foreign guest from V to Ni afresh, with a moment on it.", "search": "The learned potential PET-MAD-S 1.6 let the guest fall, up to six times, to any lower state that it found within 2 Å or behind a barrier under 0.3 eV. It then pulled it in up to 16 directions until it rested in a well 2 Å or more away, and relaxed up to six of those paths. r²SCAN ran up to four of the lowest. From r²SCAN's start, another learned potential then made bands to up to 32 points around the guest, and r²SCAN ran up to three of the lowest. Where r²SCAN met a lower start, both searches proposed again from there, for up to six rounds in all. r²SCAN's lowest band from the last start that moves the guest 1.8 Å or more is given, with any that ends in a well preferred. In 1 of the voids a like guest's result pointed to a much lower path or site, so its path, or its whole structure with this guest in its place, was tried too, with more rounds from any lower start. ", "definitions": "The solution energy is the cell's with the guest, less the host's and that of an atom of the guest's element. Where the host relaxed to a lower state once the guest was taken out, that state is the reference (host_settled_by_eV). The barrier is the path's top over its start, and the top over the element is the sum of those two. Any settling of the glass along the path counts in its top and end. An element's reference is its crystal, relaxed in each functional: face-centred cubic Ag. A rate is (kT/h) exp(−barrier/kT), with that prefactor assumed, for a guest that is already at the start. It ignores the hop back, and so is no rate of diffusion. Neighbours lie within 0.45 Å of the sum of the two covalent radii. Charges and volumes are Bader's, and are null where the program warned of unstable basins at or beside the guest, and for Be, whose charges proved erratic. Moments are Hirshfeld's, and in a host that is otherwise no magnet a small one on the cell alone may be an artefact. atoms_near lists those within 3.6 Å of the guest, by their x, y and z from it in Å. band is at the one k-point, and gives each image's distance of the guest from its start in Å, and its energy in eV. Of the other bands, an unfinished one was usually stopped as too high, so its top is no saddle, and one to no well ends under 0.05 eV below its top. band's_warnings are the program's own codes. estimated_change_at_a_relaxed_volume_eV comes from the pressures and the bulk modulus, and isn't included in any value.", "lab_check": "This missed its check. In 16 scored cases in glasses of metals alone, the main method's mean barrier was on average 48% from the measured activation energy of diffusion (Hahn et al., 1987; Dörner and Mehrer, 1991; Sharma et al., 1994; Faupel et al., 2003; Rigoni et al., 2024), and too low in all, where our mark was 20%. So these single hops' barriers and rates shouldn't be taken for those of long-range diffusion. Changes between guests in one glass were off by a mean of 0.18 eV, or 65% of their measured size, and 8 of the 8 over 0.3 eV had the right sign. Ag's mean barrier in CuZr was 32% over a doubtful measurement that we had set aside beforehand. No solution energy was checked.", "known_errors": "Sites differ, so in nitrides and carbides a case's mean solution energy has a standard error of about 0.24 eV (34% of its typical size), and its mean barrier one of 0.23 eV (18%). In other hosts those are 0.16 eV (26%) and 0.18 eV (16%). A missed path leaves a barrier too high, and a missed site leaves a solution energy too high and usually its barrier too low. A settling of the glass that no run exposed counts as binding, and leaves a solution energy too low. The later rounds of the search lowered the first round's top by over 0.1 eV in 161 of 791 voids. In 5% of hops the motion across the top is chiefly the host's, so the barrier of the guest's own step may differ. In 15 cases, a search twice as hard from another seed moved 90 solution energies by a mean of 0.24 eV (31% of their mean size): 22 down and 14 up by over 0.1 eV, and at worst by 2.0. It moved 88 barriers by a mean of 0.29 eV (22% of their mean size): 22 down and 24 up by over 0.1 eV, and at worst by 2.5. It moved those 15 cases' mean barriers by a mean of 0.16 eV (12% of their mean size). Going from the one k-point to the mesh moved 1309 barriers of voids and vacancies by a mean of 0.05 eV (5% of their mean size), and a 3×3×3 mesh then moved 16 voids' barriers by a mean of 0.02 eV (1% of their mean size). VASP's r²SCAN, on the same structures, differed from 23 barriers by a mean of 0.005 eV (0.5% of their mean size). The test of a top's order left 13 voids' barriers unchanged, 12 of them in metallic glasses. Three more, in trial cells of nitrides, gave no comparison, as the repeat found a lower start. No larger cell was tried.", "the_host": {"cells": "3 periodic cells with no surface, chosen from four or five for a low energy and no strong Bragg peak, though so small a cell can be partly ordered or demixed. Learned potentials quenched them from the melt (NEP89, under 1 GPa, at about 7 and 30 K/ps; PET-MAD-S 1.6 at about 50 K/ps). The learned PET-MAD-S 1.6 annealed each briefly and kept whichever of 570 or more local disturbances, swaps of unlike atoms among them, lowered it, and r²SCAN relaxed it to about zero stress. Such a glass can still settle further, and a deposited film can be more porous, less pure or crystalline.", "atoms_in_a_cell": {"Ru": 50, "Zr": 50}, "in_r²SCAN_without_spin": {"density_g_cm3": 8.82, "one_cell's_rough_bulk_modulus_GPa": 170, "states_at_the_Fermi_level_per_eV_and_atom": 0.71}}, "over_the_voids": {"solution_energy_eV": {"count": 6, "mean": {"r²SCAN": 0.53, "PBEsol": 0.34, "RPBE": 0.49}, "r²SCAN's_range": [0.13, 0.84], "r²SCAN's_standard_error": 0.12, "methods'_agreement_beyond_0.05_eV": {"on_each_member's_sign": {"agree": 4, "disagree": 0, "too_close_to_tell": 2}, "on_each_pair's_order": {"agree": 12, "disagree": 0, "too_close_to_tell": 3}}}, "barrier_eV": {"count": 6, "mean": {"r²SCAN": 1.0, "PBEsol": 1.02, "RPBE": 0.94}, "r²SCAN's_range": [0.58, 1.48], "r²SCAN's_standard_error": 0.14, "methods'_agreement_beyond_0.05_eV": {"on_each_member's_sign": {"agree": 6, "disagree": 0}, "on_each_pair's_order": {"agree": 14, "disagree": 0, "too_close_to_tell": 1}}}, "top_over_the_element_eV": {"count": 6, "mean": {"r²SCAN": 1.53, "PBEsol": 1.36, "RPBE": 1.43}, "r²SCAN's_range": [1.37], "r²SCAN's_standard_error": 0.08, "methods'_agreement_beyond_0.05_eV": {"on_each_member's_sign": {"agree": 6, "disagree": 0}, "on_each_pair's_order": {"agree": 11, "disagree": 0, "too_close_to_tell": 4}}}}, "voids": [{"cell": 1, "took_the_site_of_a_host_atom": "Ru", "solution_energy_eV": {"r²SCAN": 0.27, "PBEsol": -0.03, "RPBE": 0.18}, "barrier_eV": {"r²SCAN": 1.27, "PBEsol": 1.37, "RPBE": 1.22}, "top_over_the_element_eV": {"r²SCAN": 1.53, "PBEsol": 1.34, "RPBE": 1.39}, "end_over_start_eV": {"r²SCAN": 1.08, "PBEsol": 1.22, "RPBE": 1.11}, "log10_of_the_hop's_rate_per_s": {"100 °C": {"r²SCAN": -4.2, "PBEsol": -5.6, "RPBE": -3.5, "spread": 2.1}, "400 °C": {"r²SCAN": 3.7, "PBEsol": 2.9, "RPBE": 4.0, "spread": 1.1}}, "in_r²SCAN": {"start's_distance_from_the_void_Å": 1.8, "at_the_start": {"neighbours": {"Ru": {"count": 4, "shortest_Å": 2.72, "mean_Å": 2.81}, "Zr": {"count": 6, "shortest_Å": 2.89, "mean_Å": 2.96}}, "charge_e": -0.77, "volume_Å³": 20.2, "moment_μB": 0.0, "atoms_near": "Ru -0.19 -2.58 0.85; Ru -2.38 0.84 -1.16; Ru -0.71 2.78 0.13; Ru 1.69 -0.96 2.12; Zr 0.67 1.60 2.31; Zr 0.82 2.04 -1.90; Zr 2.87 0.62 -0.08; Zr -2.66 0.05 1.33; Zr 1.00 -2.19 -1.83; Zr -1.98 -2.09 -0.97; Ru 2.64 -2.27 0.14"}, "host_atoms_displaced_over_1_Å_at_the_start": {"Ru": 1}, "rise_in_the_cell's_pressure_on_insertion_GPa": 1.46, "estimated_change_at_a_relaxed_volume_eV": {"solution_energy": -0.07, "barrier": -0.06}, "at_the_top": {"neighbours": {"Ru": {"count": 4, "shortest_Å": 2.7, "mean_Å": 2.82}, "Zr": {"count": 5, "shortest_Å": 2.66, "mean_Å": 2.94}}, "charge_e": -0.63, "volume_Å³": 20.7, "moment_μB": 0.0, "atoms_near": "Zr -0.65 2.20 -1.35; Ru 0.69 -0.80 2.49; Ru 1.18 -2.39 0.60; Zr -0.61 -2.26 -1.48; Ru -1.50 -2.07 1.18; Zr 2.13 1.51 1.31; Ru -0.19 -0.20 -3.00; Zr -0.99 1.62 2.44; Zr 2.43 -1.18 -1.81; Ru 3.19 -0.77 1.01"}, "moving_most_across_the_top": "the guest", "at_the_end": {"neighbours": {"Ru": {"count": 7, "shortest_Å": 2.72, "mean_Å": 2.96}, "Zr": {"count": 5, "shortest_Å": 2.67, "mean_Å": 2.93}}, "charge_e": -0.62, "volume_Å³": 19.6, "moment_μB": 0.0}, "jump_Å": 2.31, "neighbours_left_behind": 4, "other_atoms_that_moved_over_1_Å": ["Zr 1.7", "Ru 1.6"], "band": [[0.0, 0.0], [0.1, 0.12], [0.1, 0.43], [0.1, 0.51], [0.2, 0.59], [0.5, 0.84], [1.1, 1.2], [1.6, 1.3], [2.0, 1.24], [2.3, 1.18]], "other_bands'_tops_eV": ["1.30", "1.91", "2.40 (unfinished)", "2.58 (unfinished)", "2.78 (unfinished)"], "moved_with_spin": false, "rise_in_the_cell's_pressure_from_start_to_top_GPa": 0.48}}, {"cell": 1, "solution_energy_eV": {"r²SCAN": 0.63, "PBEsol": 0.44, "RPBE": 0.56}, "barrier_eV": {"r²SCAN": 0.78, "PBEsol": 0.92, "RPBE": 0.79}, "top_over_the_element_eV": {"r²SCAN": 1.41, "PBEsol": 1.36, "RPBE": 1.35}, "end_over_start_eV": {"r²SCAN": 0.48, "PBEsol": 0.65, "RPBE": 0.55}, "log10_of_the_hop's_rate_per_s": {"100 °C": {"r²SCAN": 2.4, "PBEsol": 0.5, "RPBE": 2.3, "spread": 1.9}, "400 °C": {"r²SCAN": 7.3, "PBEsol": 6.3, "RPBE": 7.3, "spread": 1.0}}, "in_r²SCAN": {"start's_distance_from_the_void_Å": 0.7, "at_the_start": {"neighbours": {"Ru": {"count": 2, "shortest_Å": 2.72, "mean_Å": 2.77}, "Zr": {"count": 8, "shortest_Å": 2.68, "mean_Å": 2.99}}, "charge_e": -1.09, "volume_Å³": 21.8, "moment_μB": 0.0}, "host_atoms_displaced_over_1_Å_at_the_start": {}, "rise_in_the_cell's_pressure_on_insertion_GPa": 1.77, "estimated_change_at_a_relaxed_volume_eV": {"solution_energy": -0.11, "barrier": -0.02}, "at_the_top": {"neighbours": {"Ru": {"count": 3, "shortest_Å": 2.55, "mean_Å": 2.81}, "Zr": {"count": 7, "shortest_Å": 2.62, "mean_Å": 3.01}}, "charge_e": -0.9, "volume_Å³": 21.1, "moment_μB": 0.0, "atoms_near": "Ru -1.46 -1.55 -1.41; Zr 1.75 1.92 0.38; Zr -2.22 -0.66 1.52; Ru -0.71 1.97 1.82; Zr 2.07 -1.67 0.82; Zr 0.22 0.55 -2.82; Ru 1.58 -1.91 -1.89; Zr 0.71 0.11 3.04; Zr -2.82 0.67 -1.55"}, "moving_most_across_the_top": "the guest", "at_the_end": {"neighbours": {"Ru": {"count": 4, "shortest_Å": 2.56, "mean_Å": 2.82}, "Zr": {"count": 7, "shortest_Å": 2.64, "mean_Å": 3.06}}, "charge_e": -0.87, "volume_Å³": 20.8, "moment_μB": 0.0}, "jump_Å": 2.54, "neighbours_left_behind": 4, "other_atoms_that_moved_over_1_Å": ["Zr 1.2", "Ru 1.1"], "band": [[0.0, 0.0], [0.1, 0.03], [0.2, 0.1], [0.5, 0.42], [0.8, 0.64], [1.1, 0.72], [1.4, 0.71], [1.7, 0.69], [2.0, 0.63], [2.4, 0.49], [2.5, 0.39]], "other_bands'_tops_eV": ["0.72", "0.72", "0.80", "0.80", "0.80", "1.24 (unfinished)"], "moved_with_spin": false, "rise_in_the_cell's_pressure_from_start_to_top_GPa": 0.18}}, {"cell": 2, "solution_energy_eV": {"r²SCAN": 0.13, "PBEsol": -0.04, "RPBE": 0.1}, "barrier_eV": {"r²SCAN": 1.48, "PBEsol": 1.5, "RPBE": 1.37}, "top_over_the_element_eV": {"r²SCAN": 1.61, "PBEsol": 1.46, "RPBE": 1.47}, "end_over_start_eV": {"r²SCAN": 0.15, "PBEsol": 0.12, "RPBE": 0.13}, "log10_of_the_hop's_rate_per_s": {"100 °C": {"r²SCAN": -7.1, "PBEsol": -7.4, "RPBE": -5.6, "spread": 1.8}, "400 °C": {"r²SCAN": 2.1, "PBEsol": 1.9, "RPBE": 2.9, "spread": 1.0}}, "in_r²SCAN": {"start's_distance_from_the_void_Å": 1.3, "at_the_start": {"neighbours": {"Ru": {"count": 4, "shortest_Å": 2.74, "mean_Å": 2.92}, "Zr": {"count": 8, "shortest_Å": 2.78, "mean_Å": 3.06}}, "charge_e": -1.01, "volume_Å³": 21.3, "moment_μB": 0.0, "atoms_near": "Ru -1.12 2.47 0.38; Zr -1.85 -0.02 2.08; Zr 2.00 -0.02 -2.05; Zr 0.68 -2.78 -0.14; Ru -0.90 -0.93 -2.56; Ru -2.25 -1.74 -0.54; Zr 1.51 2.55 -0.10; Zr 2.68 -0.64 1.36; Ru 0.39 -1.63 2.68; Zr -0.61 1.75 -2.60; Zr 0.48 1.65 2.76; Zr -3.43 0.64 -0.48"}, "host_atoms_displaced_over_1_Å_at_the_start": {"Ru": 1}, "rise_in_the_cell's_pressure_on_insertion_GPa": 1.68, "estimated_change_at_a_relaxed_volume_eV": {"solution_energy": -0.09, "barrier": -0.04}, "at_the_top": {"neighbours": {"Ru": {"count": 3, "shortest_Å": 2.6, "mean_Å": 2.86}, "Zr": {"count": 6, "shortest_Å": 2.62, "mean_Å": 2.8}}, "charge_e": -1.03, "volume_Å³": 20.8, "moment_μB": 0.0, "atoms_near": "Ru -2.16 0.41 -1.39; Zr 2.12 -1.27 0.86; Zr -0.21 1.34 2.33; Zr 1.09 -0.20 -2.55; Zr -2.48 -0.55 1.25; Zr -0.79 2.68 -0.59; Ru -0.27 -2.11 2.06; Zr -0.22 -2.92 -0.72; Ru 2.46 1.62 0.71"}, "moving_most_across_the_top": "the guest", "at_the_end": {"neighbours": {"Ru": {"count": 4, "shortest_Å": 2.55, "mean_Å": 2.82}, "Zr": {"count": 6, "shortest_Å": 2.73, "mean_Å": 2.87}}, "charge_e": -0.89, "volume_Å³": 19.6, "moment_μB": 0.0}, "jump_Å": 2.65, "neighbours_left_behind": 7, "other_atoms_that_moved_over_1_Å": ["Ru 2.7", "Zr 2.3"], "band": [[0.0, 0.0], [0.3, 0.41], [0.5, 0.92], [0.6, 1.29], [0.5, 1.34], [0.7, 1.46], [1.1, 1.54], [1.5, 1.45], [2.1, 0.88], [2.5, 0.48], [2.6, 0.14]], "other_bands'_tops_eV": ["1.56", "1.56", "1.75 (unfinished)", "2.74 (unfinished)", "2.97 (unfinished)"], "moved_with_spin": false, "rise_in_the_cell's_pressure_from_start_to_top_GPa": 0.33}}, {"cell": 2, "barrier_eV": {"PBEsol": 0.98, "RPBE": 0.99}, "end_over_start_eV": {"PBEsol": 0.35}, "log10_of_the_hop's_rate_per_s": {"100 °C": {"r²SCAN": -1.6, "PBEsol": -0.4, "RPBE": -0.5, "spread": 1.2}, "400 °C": {"r²SCAN": 5.1, "PBEsol": 5.8, "RPBE": 5.7, "spread": 0.7}}, "in_r²SCAN": {"start's_distance_from_the_void_Å": 1.3, "at_the_start": {"neighbours": {"Ru": {"count": 4, "shortest_Å": 2.78, "mean_Å": 2.89}, "Zr": {"count": 7, "shortest_Å": 2.7, "mean_Å": 3.06}}, "charge_e": -0.85, "volume_Å³": 20.8, "moment_μB": 0.0, "atoms_near": "Zr 1.27 -2.38 -0.12; Zr -1.70 1.31 1.76; Ru 0.85 2.54 0.77; Ru -2.64 -0.85 -0.44; Zr 0.31 2.22 -1.88; Ru 1.53 0.82 2.36; Zr -0.37 -0.62 -2.93; Ru -0.01 -1.33 2.73; Zr 2.90 0.96 -0.32; Zr -1.75 -2.61 1.12; Ru 2.05 0.27 -2.85; Zr -2.90 1.58 -1.37"}, "host_atoms_displaced_over_1_Å_at_the_start": {"Zr": 1}, "rise_in_the_cell's_pressure_on_insertion_GPa": 1.67, "estimated_change_at_a_relaxed_volume_eV": {"solution_energy": -0.09, "barrier": -0.02}, "at_the_top": {"neighbours": {"Ru": {"count": 3, "shortest_Å": 2.63, "mean_Å": 2.79}, "Zr": {"count": 5, "shortest_Å": 2.62, "mean_Å": 2.77}}, "charge_e": -0.85, "volume_Å³": 20.1, "moment_μB": 0.0, "atoms_near": "Zr 1.65 1.38 -1.49; Ru -1.84 -1.88 -0.03; Zr -2.31 0.78 -1.10; Zr -0.09 -0.14 2.67; Ru 1.74 1.50 1.46; Zr 1.63 -2.35 0.23; Zr 0.48 -1.46 -2.57; Ru -0.06 2.96 0.60; Ru -0.88 0.71 -3.32"}, "moving_most_across_the_top": "the guest", "at_the_end": {"neighbours": {"Ru": {"count": 5, "shortest_Å": 2.75, "mean_Å": 2.8}, "Zr": {"count": 6, "shortest_Å": 2.62, "mean_Å": 3.03}}, "charge_e": -0.76, "volume_Å³": 19.8, "moment_μB": 0.0}, "jump_Å": 2.51, "neighbours_left_behind": 5, "other_atoms_that_moved_over_1_Å": ["Zr 1.7", "Zr 1.7"], "band": [[0.0, 0.0], [0.0, -0.01], [0.1, 0.04], [0.2, 0.2], [0.5, 0.55], [1.0, 0.96], [1.4, 1.02], [1.8, 1.0], [2.1, 0.83], [2.4, 0.54], [2.5, 0.44]], "band's_warnings": ["neb_end_point"], "other_bands'_tops_eV": ["1.08", "1.20", "1.20", "1.59", "1.43 (unfinished)"], "moved_with_spin": false, "rise_in_the_cell's_pressure_from_start_to_top_GPa": 0.18}}, {"cell": 3, "solution_energy_eV": {"r²SCAN": 0.54, "PBEsol": 0.29, "RPBE": 0.55}, "barrier_eV": {"r²SCAN": 0.83, "PBEsol": 0.83, "RPBE": 0.78}, "top_over_the_element_eV": {"r²SCAN": 1.37, "PBEsol": 1.12, "RPBE": 1.33}, "end_over_start_eV": {"r²SCAN": 0.63, "PBEsol": 0.65, "RPBE": 0.62}, "log10_of_the_hop's_rate_per_s": {"100 °C": {"r²SCAN": 1.7, "PBEsol": 1.7, "RPBE": 2.4, "spread": 0.7}, "400 °C": {"r²SCAN": 6.9, "PBEsol": 6.9, "RPBE": 7.3, "spread": 0.4}}, "in_r²SCAN": {"start's_distance_from_the_void_Å": 2.2, "at_the_start": {"neighbours": {"Ru": {"count": 3, "shortest_Å": 2.84, "mean_Å": 2.9}, "Zr": {"count": 7, "shortest_Å": 2.7, "mean_Å": 2.91}}, "charge_e": -1.12, "volume_Å³": 21.6, "moment_μB": 0.0, "atoms_near": "Zr -1.89 -1.90 -0.32; Zr 1.05 2.01 -1.64; Zr 2.24 -1.70 0.23; Ru 0.05 -0.56 -2.78; Zr -1.25 2.48 0.57; Zr 0.93 0.88 2.60; Ru 2.72 0.99 0.43; Ru 0.22 -2.08 2.08; Zr -1.91 0.86 -2.35; Zr -2.14 -0.39 2.30; Ru 0.30 -3.23 -0.98"}, "host_atoms_displaced_over_1_Å_at_the_start": {"Ru": 1, "Zr": 2}, "rise_in_the_cell's_pressure_on_insertion_GPa": 0.76, "estimated_change_at_a_relaxed_volume_eV": {"solution_energy": -0.02, "barrier": -0.03}, "at_the_top": {"neighbours": {"Ru": {"count": 4, "shortest_Å": 2.63, "mean_Å": 2.92}, "Zr": {"count": 6, "shortest_Å": 2.74, "mean_Å": 2.88}}, "charge_e": -0.87, "volume_Å³": 20.3, "moment_μB": 0.0}, "moving_most_across_the_top": "the guest", "at_the_end": {"neighbours": {"Ru": {"count": 5, "shortest_Å": 2.62, "mean_Å": 2.84}, "Zr": {"count": 6, "shortest_Å": 2.67, "mean_Å": 2.86}}, "charge_e": -0.83, "volume_Å³": 18.5, "moment_μB": 0.0}, "jump_Å": 2.83, "neighbours_left_behind": 5, "other_atoms_that_moved_over_1_Å": ["Zr 1.5"], "band": [[0.0, 0.0], [0.3, 0.18], [0.8, 0.43], [1.5, 0.5], [1.9, 0.65], [2.4, 0.79], [2.6, 0.67], [2.8, 0.55]], "other_bands'_tops_eV": ["0.79", "1.16", "1.16 (unfinished)", "1.44 (unfinished)", "1.44 (unfinished)"], "moved_with_spin": false, "rise_in_the_cell's_pressure_from_start_to_top_GPa": 0.47}}, {"cell": 3, "solution_energy_eV": {"r²SCAN": 0.84, "PBEsol": 0.68, "RPBE": 0.84}, "barrier_eV": {"r²SCAN": 0.58, "PBEsol": 0.53, "RPBE": 0.48}, "top_over_the_element_eV": {"r²SCAN": 1.42, "PBEsol": 1.2, "RPBE": 1.31}, "end_over_start_eV": {"r²SCAN": 0.42, "PBEsol": 0.27, "RPBE": 0.26}, "log10_of_the_hop's_rate_per_s": {"100 °C": {"r²SCAN": 5.1, "PBEsol": 5.8, "RPBE": 6.5, "spread": 1.4}, "400 °C": {"r²SCAN": 8.8, "PBEsol": 9.2, "RPBE": 9.6, "spread": 0.8}}, "in_r²SCAN": {"start's_distance_from_the_void_Å": 0.9, "at_the_start": {"neighbours": {"Ru": {"count": 5, "shortest_Å": 2.61, "mean_Å": 2.95}, "Zr": {"count": 6, "shortest_Å": 2.67, "mean_Å": 2.9}}, "charge_e": -0.83, "volume_Å³": 20.1, "moment_μB": 0.0, "atoms_near": "Ru -0.62 -2.54 -0.10; Zr -0.20 1.44 2.24; Ru -2.23 -0.69 -1.33; Zr 2.39 0.84 -1.04; Zr -1.11 2.05 -1.49; Zr 1.55 -1.82 1.51; Ru 2.30 1.05 1.60; Ru -2.63 1.53 0.65; Zr -0.03 -0.70 -3.09; Zr -2.34 -1.29 1.81; Ru 1.20 3.08 -0.48"}, "host_atoms_displaced_over_1_Å_at_the_start": {"Zr": 1}, "rise_in_the_cell's_pressure_on_insertion_GPa": 1.41, "estimated_change_at_a_relaxed_volume_eV": {"solution_energy": -0.07, "barrier": -0.01}, "at_the_top": {"neighbours": {"Ru": {"count": 4, "shortest_Å": 2.75, "mean_Å": 2.88}, "Zr": {"count": 6, "shortest_Å": 2.64, "mean_Å": 2.98}}, "charge_e": -0.72, "volume_Å³": 20.7, "moment_μB": 0.0, "atoms_near": "Zr 1.76 -1.93 -0.40; Zr -0.27 2.65 -0.38; Ru -1.84 1.27 1.59; Zr -2.62 -0.92 0.13; Ru -0.62 -2.07 -1.78; Ru 2.24 1.76 0.06; Ru -0.38 -3.02 0.76; Zr -0.59 -1.37 2.76; Zr 2.19 0.51 2.42; Zr 1.95 0.96 -2.54; Ru -2.77 1.90 -1.09"}, "moving_most_across_the_top": "the guest", "at_the_end": {"neighbours": {"Ru": {"count": 5, "shortest_Å": 2.82, "mean_Å": 2.97}, "Zr": {"count": 6, "shortest_Å": 2.73, "mean_Å": 2.94}}, "charge_e": -0.73, "volume_Å³": 20.7, "moment_μB": 0.0}, "jump_Å": 2.17, "neighbours_left_behind": 5, "other_atoms_that_moved_over_1_Å": ["Zr 1.2", "Zr 1.0"], "band": [[0.0, 0.0], [0.2, 0.04], [0.2, 0.1], [0.1, 0.16], [0.4, 0.11], [0.7, 0.25], [1.4, 0.6], [1.7, 0.65], [2.1, 0.59], [2.2, 0.47], [2.2, 0.44]], "other_bands'_tops_eV": ["0.65", "0.72", "0.87 (to no well)", "0.93 (unfinished)", "1.99 (unfinished)", "0.87 (unfinished)"], "moved_with_spin": false, "rise_in_the_cell's_pressure_from_start_to_top_GPa": 0.06}}], "run_times": ["a search for paths on the learned potential PET-MAD-S 1.6 (101 atoms): 1,854 s on 16 vCPUs (Intel Xeon).", "r²SCAN relaxations and elastic bands in our DFT code, for a guest in a void, 18 runs (101 atoms): 29 to 135 s each on one H100.", "searches for saddles and their ends with a learned potential, and not DFT, 6 runs (101 atoms): 42 to 193 s each on one shared H100.", "searches for lower electronic states, and single points in r²SCAN, PBEsol and RPBE, in our DFT code, 7 runs (100 to 101 atoms): 48 to 152 s each on one H100.", "a search for paths on the learned potential PET-MAD-S 1.6, 4 runs (101 atoms): 1,576 to 2,391 s each on 4 vCPUs (AMD EPYC).", "r²SCAN relaxation of an element's crystal in our DFT code (1 atoms): 8 s on 8 vCPUs (AMD EPYC).", "PBEsol relaxation of an element's crystal in our DFT code (1 atoms): 6 s on 8 vCPUs (AMD EPYC).", "RPBE relaxation of an element's crystal in our DFT code (1 atoms): 7 s on 8 vCPUs (AMD EPYC).", "searches for lower electronic states, and single points in r²SCAN, PBEsol and RPBE, in our DFT code, 2 runs (100 atoms): 42 to 43 s each on one H200."]}